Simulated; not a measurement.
{"property": "binding energies and charge levels of a defect pair", "host": "β-Ga₂O₃", "formula": "Ga2O3", "space_group": "C2/m", "defect": "Be on a site of Ga next to Ti on a site of Ga", "symbol": "Be_Ga–Ti_Ga", "method": "The defects' values and the gaps are calculated by DFT, and not measured. The main ones are the hybrid HSE06's, with PBE0's and r²SCAN's beside them where those were obtained. The program is the DFT code, a plane-wave PAW code, at 420 eV, with one mean-value k-point in each supercell. In every functional the cell is held at r²SCAN's lattice, and the host's sites and the distances between them are r²SCAN's. At each charge r²SCAN relaxed many starts in the small cell (sites, bonds made or broken, spins and random moves), and the best of those in the main cell. HSE06 then relaxed the best few at the charges that might be stable, with further starts where a carrier might settle on one atom. PBE0, whose gap is wider, relaxed HSE06's lowest states again. Charged cells have Kumagai and Oba's correction (Phys. Rev. B 89, 195205), by our own code, with the static permittivity. Band edges are the perfect crystal's in the same functional, a hybrid's from a coarse mesh plus r²SCAN's change to a fine one, and they aren't shifted to the measured gap. As a check of the size, r²SCAN's lowest structures were relaxed again in the large cell. There is no spin–orbit coupling, dispersion term or vibrational energy. Each run's spin is collinear and fixed. Open shells with no net spin were tried only on dangling bonds in a covalent crystal, or where some moments had turned over by themselves. Holes on separate anions were mostly tried only with parallel spins, so their net spin is undecided.", "known_error": "Against 60 measured levels of pairs, most of them in Si and none a deep one in an oxide, this method's HSE06 missed by 0.09 eV on average and by at most 0.42, so close levels or spins may be in the wrong order, and 14 of the 60 came out metastable or at or beyond a band's edge. Against 18 measured binding energies HSE06 missed by 0.21 eV on average and by at most 0.74, nearly always binding too strongly. Other functionals' values weren't checked against measurements. Levels in wide-gap oxides and nitrides are probably less sure, since they move with the share of exact exchange. The large cell moved about 95% of r²SCAN's levels and bindings by 0.09 eV or less, though it tends to move a layered host's further. Searching 61 defects again, with three times the random moves, found a lower state in HSE06 for 5 of them, by 0.2 to 0.5 eV, and at 7 of 183 stable charges.", "definitions": "The two parts are nearest neighbours of their kinds of site, and an interstitial lies beside its partner or on an atom beside it. A binding energy is the separate parts' energy less the pair's, so it's positive where they attract. At a fixed charge the parts share it in the cheapest way that their counted states allow, which may leave a hole (h⁺) or an electron (e⁻) to the crystal. At a given Fermi level each has its own stable charge, and electrons come and go at that level. A neutral defect is the lowest of its neutral state and its charged ones with their carriers given to the crystal, at the band's edge or self-trapped. Each charge has the lowest sites, shape and spin that were found for it, so a level may join states on unlike sites. Levels are thermodynamic. Stable charges, structures and unlabelled values are HSE06's. A level at or just beyond an edge is of a localised state, and may lie inside the real gap, above all where HSE06's is too narrow. Another functional's values are for the same charges, from its own valence band, and may lie outside its own gap. They're left out where no such state was obtained in it, or its lowest isn't counted. A state isn't counted if a carrier has over 30% of its weight spread on the far half of the atoms, so shallow, hydrogen-like levels are missing, and such a donor or acceptor shows as charged across the gap. Nor is one in which the host breaks down at an extreme charge, by joining its anions with more holes than the parts bring or by further atoms leaving their sites, though most that have a milder charge's shape do count, as do most pairs with v_O at +2. Such states weren't searched in full. A state's energy is its cell's less the perfect cell's, with its electrons exchanged at the valence band's top and no reservoir for its atoms. Its nearest atoms are in Å from its middle. An atom's moment is the spin in its share of the cell, which can be a neighbour's dangling bond's. A small v is a vacancy.", "notes_with_values_in_HSE06_unless_they_name_another_method": ["Some of these results are doubtful; see the notes after them."], "band_gap_eV": {"HSE06": 4.18, "PBE0": 4.9, "r2SCAN": 3.03}, "binding_energies": {"at_fixed_charge": [{"reaction": "Be_Ga(+1) + Ti_Ga(+1) → Be_Ga–Ti_Ga(+2)", "doubt": "Undecided, since in HSE06 it would move by +0.4 eV with the rearranged states that aren't counted.", "binding_eV": {"HSE06": -0.17, "PBE0": -0.17, "r2SCAN": -0.13, "r2SCAN_in_the_large_cell": -0.11}}, {"reaction": "Be_Ga(0) + Ti_Ga(+1) → Be_Ga–Ti_Ga(+1)", "binding_eV": {"HSE06": 0.09, "PBE0": 0.09, "r2SCAN": 0.15, "r2SCAN_in_the_large_cell": 0.17}}, {"reaction": "Be_Ga(-1) + Ti_Ga(+1) → Be_Ga–Ti_Ga(0)", "binding_eV": {"HSE06": 0.62, "PBE0": 0.62, "r2SCAN": 0.63, "r2SCAN_in_the_large_cell": 0.62}}, {"reaction": "Be_Ga(-1) + Ti_Ga(0) → Be_Ga–Ti_Ga(-1)", "binding_eV": {"HSE06": 0.08, "PBE0": 0.08, "r2SCAN": 0.09, "r2SCAN_in_the_large_cell": 0.09}}], "by_fermi_level_in_HSE06": [{"fermi_level": "the host's own trapped hole's", "reaction": "Be_Ga(+1) + Ti_Ga(+1) → Be_Ga–Ti_Ga(+2)", "doubt": "Undecided, since in HSE06 it would move by -0.4 eV with the rearranged states that aren't counted.", "binding_eV": {"HSE06": -0.17}}, {"fermi_level": "mid-gap", "reaction": "Be_Ga(-1) + Ti_Ga(+1) → Be_Ga–Ti_Ga(0)", "binding_eV": {"HSE06": 0.62}}, {"fermi_level": "the conduction band's bottom", "reaction": "Be_Ga(-1) + Ti_Ga(0) → Be_Ga–Ti_Ga(-1)", "binding_eV": {"HSE06": 0.08}}], "between_neutral_defects_in_HSE06": {"binding_eV": {"HSE06": 2.95}, "with_their_carriers_in_the_crystal": []}, "further_apart_in_r2SCAN": {"charge": 0, "about": "Some pairings beyond nearest neighbours, on the nearest pair's kinds of site, each relaxed once at its spin, with no search. A negative energy means that it's bound more strongly.", "pairings": [{"sites_apart_Å": 4.47, "energy_above_the_nearest_pair_eV": {"r2SCAN": 0.33}}]}}, "stable_charges_in_HSE06": [2, 1, 0, -1], "charge_transition_levels": [{"transition": "(+2/+1)", "above_valence_band_eV": {"HSE06": 0.29, "PBE0": 0.68, "r2SCAN": -0.38, "r2SCAN_in_the_large_cell": -0.35}, "below_conduction_band_in_HSE06_eV": 3.89}, {"transition": "(+1/0)", "above_valence_band_eV": {"HSE06": 0.66, "PBE0": 1.05, "r2SCAN": -0.08, "r2SCAN_in_the_large_cell": -0.06}, "below_conduction_band_in_HSE06_eV": 3.53}, {"transition": "(0/-1)", "above_valence_band_eV": {"HSE06": 4.06, "PBE0": 4.45, "r2SCAN": 3.53, "r2SCAN_in_the_large_cell": 3.53}, "below_conduction_band_in_HSE06_eV": 0.12}], "parts_alone": {"Be_Ga": {"stable_charges_in_HSE06": [1, 0, -1], "charge_transition_levels": [{"transition": "(+1/0)", "above_valence_band_eV": {"HSE06": 0.55, "PBE0": 0.94, "r2SCAN": -0.1, "r2SCAN_in_the_large_cell": -0.08}, "below_conduction_band_in_HSE06_eV": 3.63}, {"transition": "(0/-1)", "above_valence_band_eV": {"HSE06": 1.2, "PBE0": 1.59, "r2SCAN": 0.4, "r2SCAN_in_the_large_cell": 0.39}, "below_conduction_band_in_HSE06_eV": 2.99}]}, "Ti_Ga": {"stable_charges_in_HSE06": [1, 0], "charge_transition_levels": [{"transition": "(+1/0)", "above_valence_band_eV": {"HSE06": 3.52, "PBE0": 3.9, "r2SCAN": 2.99, "r2SCAN_in_the_large_cell": 2.99}, "below_conduction_band_in_HSE06_eV": 0.66}]}}, "states": [{"method": "HSE06", "charge": 2, "stable_for_fermi_levels_eV": [0.0, 0.29], "net_spin_μB": 2, "structure": "One Be lies on a 4-fold site of Ga, with 4 O at 1.58 to 1.78 Å. One Ti lies on a 6-fold site of Ga, with 6 O at 1.86 to 2.10 Å. Those two atoms are 3.19 Å apart. Its largest moments, in μB, are 0.93 on O, 0.75 on O and 0.21 on O.", "energy_eV": {"HSE06": 4969.404}, "of_which_Kumagai_Oba_correction_eV": 0.444, "nearest_atoms": ["Be 1.58 0.04 -0.16", "Ti -1.58 -0.04 0.16", "O 2.50 1.32 -0.08", "O 0.28 -0.03 0.82", "O 2.46 -1.43 0.04", "O 1.24 -0.07 -1.91", "O -1.32 1.43 -0.95", "O -1.32 -1.52 -0.95", "O -3.52 -0.05 -0.10", "O -1.80 1.44 1.63", "O -1.81 -1.53 1.63", "O 2.05 -1.57 2.41"], "next_state_found": {"method": "HSE06", "higher_by_eV": {"HSE06": 0.05}, "net_spin_μB": 2, "structure": "One Be lies on a 4-fold site of Ga, with 4 O at 1.61 to 1.72 Å. One Ti lies on a 6-fold site of Ga, with 6 O at 1.86 to 2.12 Å. Those two atoms are 3.09 Å apart. Its largest moments, in μB, are 0.78 on O and 0.78 on O."}}, {"method": "HSE06", "charge": 1, "stable_for_fermi_levels_eV": [0.29, 0.66], "net_spin_μB": 1, "structure": "One Be lies on a 4-fold site of Ga, with 4 O at 1.59 to 1.93 Å. One Ti lies on a 6-fold site of Ga, with 6 O at 1.87 to 2.10 Å. Those two atoms are 3.24 Å apart. Its largest moments, in μB, are 0.91 on O.", "energy_eV": {"HSE06": 4969.697}, "of_which_Kumagai_Oba_correction_eV": 0.088, "nearest_atoms": ["Be 1.61 0.00 -0.15", "Ti -1.61 0.00 0.15", "O 2.44 -1.36 -0.11", "O 2.45 1.36 -0.10", "O 0.23 0.00 0.81", "O -1.38 1.47 -0.97", "O -1.38 -1.47 -0.98", "O 1.15 0.00 -2.02", "O -3.57 0.00 -0.12", "O -1.87 -1.49 1.60", "O -1.87 1.49 1.60"], "next_state_found": {"method": "HSE06", "higher_by_eV": {"HSE06": 0.06}, "net_spin_μB": 1, "structure": "One Be lies on a 4-fold site of Ga, with 4 O at 1.61 to 1.76 Å. One Ti lies on a 6-fold site of Ga, with 6 O at 1.82 to 2.24 Å. Those two atoms are 3.15 Å apart. Its largest moments, in μB, are 0.80 on O."}}, {"method": "HSE06", "charge": 0, "stable_for_fermi_levels_eV": [0.66, 4.06], "net_spin_μB": 0, "structure": "One Be lies on a 4-fold site of Ga, with 4 O at 1.61 to 1.91 Å. One Ti lies on a 6-fold site of Ga, with 6 O at 1.78 to 2.25 Å. Those two atoms are 3.28 Å apart.", "energy_eV": {"HSE06": 4970.355}, "of_which_Kumagai_Oba_correction_eV": 0, "nearest_atoms": ["Be 0.10 -0.72 1.47", "Ti -0.10 0.72 -1.47", "O 0.96 -2.08 1.58", "O 0.97 0.65 1.59", "O -1.22 -0.71 2.53", "O -0.36 -0.67 -0.38", "O -0.39 2.27 -0.46", "O 1.82 0.79 -1.31", "O -1.97 0.79 -2.27", "O 0.08 -0.70 -3.02", "O 0.07 2.33 -3.03"], "next_state_found": {"method": "HSE06", "higher_by_eV": {"HSE06": 0.1}, "net_spin_μB": 0, "structure": "One Be lies 0.42 Å from a 4-fold site of Ga, with 3 O at 1.58 to 1.59 Å. One Ti lies on a 6-fold site of Ga, with 6 O at 1.85 to 2.14 Å. Those two atoms are 3.52 Å apart."}}, {"method": "HSE06", "charge": -1, "stable_for_fermi_levels_eV": [4.06, 4.18], "net_spin_μB": 1, "structure": "One Ti lies on a 6-fold site of Ga, with 6 O at 1.93 to 2.15 Å. One Be lies on a 4-fold site of Ga, with 4 O at 1.65 to 1.81 Å. Those two atoms are 3.20 Å apart. Its largest moments, in μB, are 0.90 on Ti.", "energy_eV": {"HSE06": 4974.42}, "of_which_Kumagai_Oba_correction_eV": 0.201, "nearest_atoms": ["Ti 1.38 0.76 0.32", "Be -1.38 -0.76 -0.32", "O -0.49 -2.12 -0.03", "O -0.52 0.64 -0.03", "O -1.82 -0.74 -1.93", "O -2.69 -0.74 0.93", "O 1.88 -0.79 -0.86", "O 1.82 2.34 -0.86", "O 3.37 0.78 1.02", "O 1.33 -0.81 1.75", "O 1.32 2.36 1.75"], "next_state_found": {"method": "HSE06", "higher_by_eV": {"HSE06": 0.09}, "net_spin_μB": 1, "structure": "One Ti lies on a 6-fold site of Ga, with 6 O at 1.96 to 2.13 Å. One Be lies on a 4-fold site of Ga, with 4 O at 1.65 to 1.81 Å. Those two atoms are 3.42 Å apart. Its largest moments, in μB, are 0.89 on Ti."}}], "search": {"charges_tried": [-2, -1, 0, 1, 2, 3], "r2SCAN_relaxations_in_the_small_cell": 396, "r2SCAN_relaxations_in_the_main_cell": 28, "HSE06_relaxations": 19}, "host_crystal": {"lattice": "relaxed in r²SCAN", "primitive_cell_Å": ["0.0000 3.0389 0.0000", "-1.3883 0.0000 5.6397", "6.1273 -1.5195 0.0024"], "atoms_Å": ["Ga 0.7000 0.0000 1.6630", "Ga 4.0390 1.5195 3.9792", "Ga 3.9246 0.0000 1.0480", "Ga 0.8144 1.5195 4.5941", "O 1.1667 0.0000 3.4363", "O 3.5723 1.5195 2.2059", "O 2.0360 0.0000 0.3591", "O 2.7030 1.5195 5.2830", "O 5.0319 0.0000 4.2674", "O -0.2929 1.5195 1.3748"], "static_permittivity_in_r2SCAN_xx_yy_zz": [10.2, 10.4, 12.2], "supercells": {"small": {"atoms": 80, "nearest_image_Å": 9.5}, "main": {"atoms": 170, "nearest_image_Å": 12.6, "matrix": [[-2, -2, -1], [-4, 1, 0], [1, -1, -2]], "k_point": [0.23, -0.188, -0.083]}, "large": {"atoms": 340, "nearest_image_Å": 16.3}}}, "notes_on_the_results": {"notes_with_values_in_HSE06_unless_they_name_another_method": ["Be_Ga–Ti_Ga(+2) has a state in which atoms of the host have joined or left their sites to take the further holes, which isn't counted. It would lie under the less positive charges for a Fermi level below 0.67 eV. The state that is given lies 0.39 eV above it.", "Be_Ga(+2) has a state in which atoms of the host have joined or left their sites to take the further holes, which isn't counted. It would lie under the less positive charges for a Fermi level below 0.79 eV.", "In HSE06 the host traps a hole by itself, 0.24 eV from the band's edge, so a further one that a defect holds no more than 0.05 eV deeper isn't counted."]}, "run_times": ["search of many r²SCAN relaxations, four at a time, in the small cell, 9 runs (80 atoms): 940 to 1,734 s each on 16 vCPUs (AMD EPYC).", "r²SCAN relaxation, in the main cell, 30 runs: 52 to 433 s each on 8 vCPUs (AMD EPYC).", "HSE06 band edges, in the primitive cell (10 atoms): 16 s on 32 vCPUs (AMD EPYC).", "r²SCAN band edges, in the primitive cell, 2 runs (10 atoms): 4 to 44 s each on 32 vCPUs (AMD EPYC).", "HSE06 relaxation, in the main cell, 20 runs: 7 to 21 s each on one H100.", "r²SCAN relaxation, in the large cell: 58 s on 32 vCPUs (AMD EPYC).", "r²SCAN relaxation, in the large cell, 4 runs: 6 to 13 s each on one H100.", "PBE0 relaxation, in the main cell, 5 runs: 6 to 12 s each on one H100.", "PBE0 band edges, in the primitive cell (10 atoms): 13 s on 32 vCPUs (AMD EPYC)."]}